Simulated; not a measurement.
{"formula": "Rh3Te2", "space_group": "Ibam", "property": "optical response and colour of a metal", "method": {"name": "r²SCAN", "program": "dft", "known_error": "In our tests on 21 metals, its reflectance near 633 nm missed the measured one by 4 percentage points in the median, but by 19 to 28 in copper, TiN and AuAl₂, and in an earlier test by 38 in VN."}, "notes": ["The spectrum is that of independent particles, without local fields or spin–orbit coupling. The free electrons' damping isn't calculated, but taken as 0.1 eV. The transitions between bands are smeared by 0.1 eV, and their lifetimes, which would smooth peaks and dips, are left out.", "A reflectance is a flat surface's at normal incidence, and the colour is that of its mirror reflection in daylight. They and ε are means over polarisations. The film is free-standing and has that mean ε, and the sunlight is AM1.5G. The sphere is far smaller than the wavelength, and a value for a range is a mean over photon energy.", "The lowest plasmon is taken as the first energy at which ε₁ rises through zero with an ε₂ under 2, or under 5 if that zero is sharp. The strongest peak of energy loss can lie far higher. Over 8 eV ε₁ often grazes zero, so the plasmon can be many eV wide, and another zero could have counted. Its energy hasn't been tested against measurement."], "values": {"unscreened_plasma_energy_of_free_electrons_eV": 3.26, "least_unscreened_plasma_energy_over_polarisations_eV": 3.08, "polarisation_of_plasmon_and_onset": "along c", "lowest_plasmon_eV": 20.96, "interband_onset_eV": null, "reflectance_percent": {"450 nm": 55, "550 nm": 54, "633 nm": 54, "650 nm": 54}, "permittivity_at_633_nm": {"ε1": 2.6, "ε2": 23}, "interband_ε2": {"0.5 eV": 47, "0.75 eV": 38, "1 eV": 34, "1.25 eV": 29, "1.5 eV": 30, "2 eV": 23, "3 eV": 16, "5 eV": 6.6}, "colour_CIELAB": {"L*": 79, "a*": 0, "b*": 0, "C*": 0}, "sunlight_absorbed_by_an_opaque_piece_percent": 43, "daylight_through_a_10_nm_film_percent": 20, "width_of_hyperbolic_range_eV": 0.0, "absorption_of_a_small_sphere_in_water_um2_per_um3": {"400 to 700 nm": 13, "700 to 1350 nm": 4.6}, "mean_interband_ε2_from_800_to_2500_nm": 34}, "structure": {"cell": {"a": 6.423, "b": 10.773, "c": 5.295}, "sites": [["Rh", "4a", 0, 0, 0.25], ["Rh", "8j", 0.1319, 0.3927, 0], ["Te", "8j", 0.2414, 0.15, 0]], "relaxed_in": "r²SCAN", "starting_structure": "a calculated one from the Alexandria database"}, "ground_state": {"method": "r²SCAN", "program": "dft", "energy_above_hull_meV_per_atom": 32, "magnetic_order": "none"}, "notes_on_the_results": {"notes": ["The free electrons' plasma energy is 3.26 eV (3.2 along a, 3.1 along b and 3.5 along c). The plasmon is given for light polarised along c, where the crystal conducts best. That polarisation's ε₁ first rises through zero at 0.69 eV, but with an ε₂ of 36 that is too damped to count as a plasmon. The lowest zero that is sharp, or has little loss, is the plasmon at 20.96 eV.", "For light polarised along c, the ε₂ of the transitions between bands is already over 1 at 0.3 eV, the lowest energy that is looked at, so no onset is given. A clear window, in which it stays under 1 just above the plasmon, is looked for only where the plasmon lies under 5 eV.", "At 633 nm, by axis, ε is 4.8 + 19i along a, −0.79 + 22i along b and 3.7 + 28i along c. Depending on the polarisation, it reflects 50% along a, 56% along b and 57% along c, a contrast of 7 points.", "The absorption of a small sphere of it in water has no strong, clear peak between 0.5 and 5 eV, but rises to 64 μm² per μm³ by 5 eV. The sphere's plasmon needs ε₁ near −3.5 and a small ε₂.", "From 4.09 eV to 6.51 eV, ε₁ is negative for one polarisation and positive for another, and that is the widest of several such stretches. But to count as hyperbolic it has to be larger in size than ε₂ in both, and no such range is 0.05 eV wide. Within that stretch it comes nearest at 4.68 eV, where ε is −0.76 + 7.3i along a, 1.1 + 7.5i along b and −1.1 + 6.0i along c.", "The remaining notes are on the crystal's structure and ground state.", "Another structure of this formula, one from Alexandria in space group P2_1/m, lies 22 meV per atom below the crystal."]}, "run_times": {"this_property": ["r²SCAN single point with independent-particle optics (10 atoms, 320 k-points, 160-point k-mesh for the optics, 168 bands, k·p interpolation between the k-points): 69 s on 4 vCPUs (AMD EPYC)."]}}